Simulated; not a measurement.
{"formula": "Ba6SrZr(BO3)6", "space_group": "R-3", "property": "surface energy and band edges", "of": {"face": "(0 2 -2 1)", "terminations": ["2 O, with B at 0.34 Å beneath it as cut", "B, with O at 0.19 Å beneath it as cut"]}, "method": {"name": "r²SCAN on a slab, with HSE06 for the band edges that are marked so", "program": "dft", "known_error": "In our tests on ten faces, ionisation energies were on average 0.4 eV off in HSE06 and 0.8 in r²SCAN, and up to 1.1 and 1.7 too low (MgO), and seven faces' affinities 0.3 and 0.4 eV off on average, and up to 0.9 and 1.2; the surface energy is untested."}, "notes": ["The band edges are the crystal's own, and leave out the face's states in the gap, which either side may hold.", "The cut breaks 14.5 Ba–O (2.62 to 3.06 Å), 3.1 B–O (1.37 to 1.41 Å) and 1.0 Sr–O (2.52 Å) bonds per nm², for the two new faces together.", "The slab's two sides differ, so its energy and stress are their means, and any pair of numbers is in the order of the terminations.", "The slab is bare and stoichiometric. A learned potential (PET-OMat) chose its cut and starting positions, from which r²SCAN relaxed it, with its middle held. A reconstruction may have been missed.", "The remaining notes are on the crystal's structure and ground state.", "The gap in r²SCAN is typically 20 to 30% too narrow, by our tests."], "caution": "Some of these results are doubtful; see the notes after them.", "values": {"mean_surface_energy_J_per_m2": 0.92, "ionisation_energy_eV": [5.82, 5.13], "electron_affinity_eV": [1.13, 0.44], "ionisation_energy_hse06_eV": [6.63, 5.92], "electron_affinity_hse06_eV": [0.75, 0.04], "filled_surface_states_above_valence_top_eV": 0.78, "empty_surface_states_below_conduction_bottom_eV": 0.55, "mean_tensile_surface_stress_averaged_over_directions_N_per_m": 0.3, "outer_atoms_move_out_from_slab_middle_A": [{"O": {"least": -0.19, "greatest": -0.09}}, {"B": -0.16}]}, "structure": {"cell": {"a": 12.982, "c": 9.627}, "sites": [["Ba", "18f", 0.0371, 0.4678, 0.3092], ["Sr", "3a", 0, 0, 0], ["Zr", "3b", 0, 0, 0.5], ["B", "18f", 0.0596, 0.1925, 0.2433], ["O", "18f", 0.0092, 0.2575, 0.1995], ["O", "18f", 0.0377, 0.8692, 0.1605], ["O", "18f", 0.0423, 0.1517, 0.3822]], "relaxed_in": "r²SCAN", "starting_structure": "a calculated one from the Materials Cloud three-dimensional crystals database, as copied in the data set Massive Atomic Diversity", "slab": {"atoms": 160, "thickness_A": 24.3, "surface_cell": {"a": 9.87, "b": 9.87, "gamma": 97.7}}}, "ground_state": {"method": "r²SCAN", "program": "dft", "energy_above_hull_meV_per_atom": 0, "magnetic_order": "none"}, "notes_on_the_results": {"notes": ["Relaxing forms new B–O bonds of 1.40 Å in place of severed ones.", "It moves O atoms by up to 1.0 Å, so the values are of a face that has rearranged, and may no longer end as it was cut.", "The lowest of the face's empty states lies only 0.98 eV under the lower of the two vacuum levels. If it's on that side, it may reach well outside the face.", "The face's states suggest that broken B–O bonds are left dangling, and a face that rebonds can have a far lower energy and other band edges.", "Another cut of this face, which the learned potential puts about as low or lower, wasn't calculated to the end or failed a check."]}, "run_times": {"this_property": ["The learned potential PET-OMat, first guess at the structure, which DFT may not use (32 atoms): 10 s on 4 vCPUs (AMD EPYC).", "The learned potential PET-OMat, screening and relaxations of candidate slabs, 4 runs: from 3.0 min (at most 128 atoms, 1 face) to 19 min (at most 128 atoms, 13 faces) on 16 vCPUs, summing to 37 min.", "r²SCAN single point, 12 runs: from 19 s (64 atoms, 9 k-points, cell with vacuum) to 7.4 min (160 atoms, 36 k-points, cell with vacuum) on 16 vCPUs, summing to 24 min.", "r²SCAN single point, 5 runs: from 19 s (32 atoms, 36 k-points) to 2.5 min (64 atoms, 4 k-points, cell with vacuum) on 4 vCPUs, summing to 4.8 min.", "r²SCAN single point (160 atoms, 36 k-points, cell with vacuum): 24 s on one H100 GPU.", "r²SCAN relaxation in a fixed cell, 4 runs (4 k-points, cell with vacuum): from 60 s (64 atoms, 7 steps) to 3.6 min (160 atoms, 8 steps) on 16 vCPUs (Intel Xeon), summing to 8.1 min.", "r²SCAN relaxation in a fixed cell (64 atoms, 4 k-points, cell with vacuum, 7 steps): 56 s on 4 vCPUs (Intel Xeon 6975P-C).", "r²SCAN relaxation in a fixed cell (96 atoms, 4 k-points, cell with vacuum, 7 steps): 6 s on one H100 GPU.", "r²SCAN single point with band energies, 3 runs (9 k-points, cell with vacuum): from 92 s (96 atoms, bands at 20 k-points) to 7.1 min (160 atoms, bands at 14 k-points) on 16 vCPUs, summing to 11 min.", "r²SCAN single point with band energies (32 atoms, 3×3×3 k-mesh, bands at 1 k-point): 8 s on 4 vCPUs (AMD EPYC 9R45).", "HSE06 single point with band energies (32 atoms, 3×3×3 k-mesh, bands at 2 k-points): 29 s on 16 vCPUs (AMD EPYC).", "HSE06 single point, 3 runs (4 k-points, cell with vacuum): from 49 s (64 atoms) to 5.4 min (96 atoms) on 16 vCPUs, summing to 8.1 min.", "Together these used 24 vCPU-hours and 29 s of an H100.", "These runs were for 4 cuts of its faces together."]}}